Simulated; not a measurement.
{"material": "amorphous SiO₂/largely crystalline HfO₂ with an oxide layer of 75% Tm and 25% C", "family": "dipole layers between amorphous silica and largely crystalline hafnia", "design": {"dopant": "Tm", "codopant": "C", "share": 25}, "added_cations_1e14_per_cm2": {"C": 1.81, "Tm": 5.44}, "method": "Learned potentials made this structure. NEP89 quenched the two films, and PET-MAD relaxed them, and then, with every mass set to 25 u, melted the middle of the stack at 5000 K, held it at 3200 K for 4.5 ps, cooled it to 1400 K in 9 ps and then to 100 K, and relaxed it. r²SCAN in our DFT code at 500 eV (PAW, Γ point, dipole correction) then relaxed it for up to 12 steps, towards 0.12 eV/Å. Atoms tagged 0 stayed where the potentials put them, and those tagged 2 moved as one body. The undoped stacks' and crystalline oxides' values were calculated beforehand in our DFT code, with the same PAW files. A threshold shift is the vacuum step of a blank, which is the same stack with a layer of HfO₂, less this stack's. The learned potential is poor for open 4f shells, so it melted Lu in place of Tm, and only the DFT relaxation tells the two apart. There Tm is trivalent, with its 4f electrons held in the core, so their levels are left out of the gap. In trials with C alone, no chain of bonds joined the silica to the hafnia in 12 of 16 cells. The shift of such a cell is that of two separate faces with the oxide between them, and not of a bonded gate stack. About half of the carbon was free CO₂.", "check_against_measurements": "This method missed its check: for six elements, differences between mean shifts were 0.32 V off, where 0.25 was allowed and predicting no change gives 0.44. That supports a large change's direction, and not its size. The other quantities are unchecked. No measured shift was compared for C. No measured shift was compared for Tm.", "limits": "There is no silicon channel, gate metal or fixed charge, and the layer was put at the interface by hand. The potentials have no explicit long-range electrostatics. PET-MAD's energies favour large dipoles more than r²SCAN's do, so it probably exaggerates differences between layers. The slab's free faces can set its gap. The melt's height is fixed by an assumed volume for each oxide, which the added thickness mostly repeats.", "note": "This is one small glass. Its step scatters from glass to glass by 0.6 to 1.2 V, depending on the layer, so only the mean of many is a prediction. A state's shares are as our DFT code divides it among the atoms, and another division would give other shares.", "caution": "Some of these results are doubtful; see the notes after them.", "zero_of_the_shifts": "The blank only adds HfO₂ to HfO₂, which should shift nothing, yet its vacuum step lies 0.26 ± 0.05 V from that of the stack with no layer, for an unknown cause. So the zero of these shifts is unsure by about that much, and those from the blank were mostly more negative than the measured ones.", "threshold_shift_of_all_cells_V": {"mean": -0.318, "standard_error": 0.092, "cells": 124, "mean_from_the_stack_with_no_layer": -0.047}, "r2SCAN": {"vacuum_step_hafnia_less_silica_eV": -1.622, "slab_gap_eV": 4.109, "highest_filled_state_shares": {"O": 0.95, "Si": 0.0, "Hf": 0.04, "Tm": 0.01, "C": 0.0}, "lowest_empty_state_shares": {"O": 0.39, "Si": 0.0, "Hf": 0.6, "Tm": 0.0, "C": 0.0}, "threshold_shift_V": 0.393, "largest_force_left_eV_per_angstrom": 0.392, "dopants": {"C": {"effective_coordination_number": 2.0, "oxygen_bond_angstrom": 1.163, "share_of_its_oxygens_on_Si": 0.0, "share_of_its_oxygens_on_Hf": 0.0}, "Tm": {"effective_coordination_number": 5.15, "oxygen_bond_angstrom": 2.224, "share_of_its_oxygens_on_Si": 0.26, "share_of_its_oxygens_on_Hf": 0.74}}, "Si_O_Si_bridges": 44, "oxygens_on_one_Si": 8, "O_O_bonds": 0}, "structure_from_the_learned_potentials": {"cell_angstrom": [10.5, 10.5, 29.0], "elements": "O Si O O Si Si O O O O O Si O Si O Si O O Si O O O O Si Si O Si O Si O Si O O O Si Si O O Si O O O Si O Si O Si Si Si O O O Si Si O O O Si O O O O O O O Si O O O O O O O O O Hf Hf O O O O O O O O Hf O O O O O O O Hf O O O O O O Hf Hf O O O O Hf O Hf Hf O O O Hf Hf O O O O Hf O O O Hf O Hf O O O Hf Hf Hf O Hf O Hf O Hf Hf Hf Hf O O Hf O O O O O Tm Tm C C Tm O O O Tm O O O O Tm O Tm", "tags": "100000110010011000101101101111001010101110010001001100001110001000001010212211122222122112221212211112211111122111121221112122222222221111221111111111111111111111111", "positions_angstrom": [[8.376, 9.454, 9.419], [5.124, 1.172, 6.022], [5.323, 3.706, 8.36], [8.865, 1.651, 5.725], [7.66, 2.62, 6.244], [10.136, 1.412, 6.696], [1.11, 0.348, 12.709], [3.522, 1.187, 9.947], [8.237, 4.099, 5.992], [4.528, 6.225, 8.366], [3.148, 2.286, 16.051], [8.641, 9.618, 7.852], [7.549, 8.554, 5.001], [6.683, 1.126, 11.5], [4.025, 8.632, 13.903], [0.167, 6.698, 8.387], [8.772, 8.165, 7.15], [3.753, 8.69, 8.828], [3.028, 10.214, 9.261], [9.89, 0.076, 7.574], [1.442, 2.843, 9.631], [1.074, 4.966, 14.165], [0.75, 8.021, 7.59], [9.705, 7.561, 11.296], [0.688, 10.332, 11.21], [2.434, 0.303, 7.886], [7.272, 8.794, 10.416], [8.084, 7.696, 11.295], [1.233, 5.629, 15.695], [3.478, 4.119, 9.794], [5.025, 7.752, 8.411], [9.002, 6.321, 5.182], [6.274, 1.762, 10.05], [10.246, 2.674, 7.724], [10.072, 5.185, 13.375], [6.013, 2.256, 8.557], [1.934, 9.718, 10.347], [3.163, 4.462, 6.963], [10.447, 2.379, 9.4], [2.766, 2.784, 11.981], [7.425, 4.181, 11.932], [3.552, 1.296, 5.642], [1.809, 5.321, 6.661], [5.701, 1.67, 12.63], [9.44, 5.14, 6.21], [1.423, 5.681, 8.214], [2.34, 0.419, 6.276], [2.86, 2.688, 10.388], [8.935, 7.883, 5.542], [7.305, 10.165, 7.128], [9.721, 9.15, 15.088], [9.015, 5.505, 14.563], [4.047, 4.688, 8.355], [1.264, 8.144, 6.041], [5.156, 1.198, 7.66], [0.493, 4.634, 5.94], [6.154, 7.996, 9.558], [8.659, 3.229, 11.627], [9.346, 3.304, 10.149], [9.471, 5.82, 7.688], [0.996, 1.225, 5.871], [10.416, 8.448, 5.138], [10.158, 6.459, 12.401], [2.024, 6.709, 5.794], [6.22, 2.295, 5.532], [6.49, 9.203, 6.08], [7.465, 2.416, 7.848], [5.609, 8.139, 6.935], [10.274, 7.044, 9.882], [2.268, 9.375, 5.754], [10.438, 0.917, 10.216], [5.518, 10.246, 5.345], [4.361, 5.069, 23.949], [2.678, 9.642, 18.83], [6.846, 10.318, 22.182], [8.32, 3.318, 23.568], [6.551, 8.616, 18.281], [3.242, 1.774, 19.124], [10.308, 7.118, 18.097], [1.596, 3.315, 22.183], [4.363, 8.567, 23.946], [6.843, 3.319, 22.186], [9.568, 3.326, 21.981], [4.364, 1.568, 23.946], [10.274, 9.034, 11.599], [5.731, 5.069, 22.476], [4.321, 10.32, 21.989], [8.479, 2.937, 17.754], [0.019, 4.954, 16.588], [1.596, 6.814, 22.185], [1.921, 1.563, 23.996], [9.616, 1.57, 23.935], [8.411, 4.839, 19.822], [0.482, 5.065, 22.468], [1.949, 9.844, 16.149], [7.175, 8.569, 23.997], [1.92, 5.062, 23.998], [0.369, 1.537, 20.387], [10.446, 8.559, 20.367], [5.558, 1.589, 20.338], [4.334, 3.249, 19.858], [0.485, 8.564, 22.466], [4.317, 6.82, 21.99], [5.457, 5.136, 20.375], [5.31, 6.719, 18.241], [0.352, 5.182, 20.213], [4.167, 10.456, 19.749], [1.082, 7.222, 15.821], [4.065, 6.732, 19.79], [0.486, 1.564, 22.465], [7.176, 1.567, 23.996], [5.637, 3.528, 18.265], [3.094, 4.768, 19.411], [9.671, 10.433, 19.844], [6.798, 5.303, 18.762], [1.921, 8.566, 23.996], [9.87, 3.717, 12.702], [6.845, 6.818, 22.186], [1.598, 10.315, 22.18], [1.368, 5.176, 18.401], [7.725, 5.588, 16.993], [0.656, 1.644, 15.303], [9.614, 5.07, 23.942], [9.686, 3.166, 19.71], [9.616, 8.566, 23.937], [8.322, 6.816, 23.57], [4.316, 3.323, 21.991], [9.568, 6.819, 21.981], [7.174, 5.068, 23.999], [3.066, 3.314, 23.575], [8.322, 10.316, 23.566], [5.733, 1.567, 22.474], [9.572, 10.318, 21.981], [3.068, 10.314, 23.572], [5.083, 8.543, 20.213], [8.416, 4.059, 16.087], [2.368, 7.067, 18.748], [9.463, 6.788, 19.899], [3.068, 6.814, 23.575], [5.734, 8.568, 22.474], [1.375, 8.636, 17.686], [6.657, 3.579, 15.26], [7.932, 9.948, 18.938], [0.68, 10.293, 14.655], [7.36, 8.279, 16.619], [7.601, 7.202, 19.38], [8.207, 1.663, 11.864], [0.196, 10.247, 18.118], [4.863, 5.769, 12.114], [2.224, 2.856, 14.004], [1.738, 1.405, 17.386], [3.836, 6.264, 11.876], [4.661, 9.32, 14.593], [4.409, 3.862, 16.217], [6.668, 9.99, 11.326], [5.284, 9.998, 15.289], [5.443, 10.377, 18.225], [6.963, 1.464, 18.597], [3.995, 4.046, 14.221], [2.54, 5.108, 16.541], [0.783, 3.224, 18.401], [8.416, 1.664, 20.039], [5.825, 3.644, 13.216], [2.831, 6.772, 11.637], [9.131, 7.365, 16.039]]}, "structure_after_r2SCAN": {"cell_angstrom": [10.5, 10.5, 29.0], "elements": "O Si O O Si Si O O O O O Si O Si O Si O O Si O O O O Si Si O Si O Si O Si O O O Si Si O O Si O O O Si O Si O Si Si Si O O O Si Si O O O Si O O O O O O O Si O O O O O O O O O Hf Hf O O O O O O O O Hf O O O O O O O Hf O O O O O O Hf Hf O O O O Hf O Hf Hf O O O Hf Hf O O O O Hf O O O Hf O Hf O O O Hf Hf Hf O Hf O Hf O Hf Hf Hf Hf O O Hf O O O O O Tm Tm C C Tm O O O Tm O O O O Tm O Tm", "tags": "100000110010011000101101101111001010101110010001001100001110001000001010212211122222122112221212211112211111122111121221112122222222221111221111111111111111111111111", "positions_angstrom": [[8.358, 9.447, 9.415], [5.124, 1.172, 6.022], [5.323, 3.706, 8.36], [8.865, 1.651, 5.725], [7.66, 2.62, 6.244], [10.136, 1.412, 6.696], [0.966, 0.683, 12.497], [3.501, 1.163, 9.901], [8.237, 4.099, 5.992], [4.528, 6.225, 8.366], [2.603, 2.416, 15.627], [8.641, 9.618, 7.852], [7.549, 8.554, 5.001], [6.607, 1.052, 11.487], [3.975, 9.341, 13.295], [0.167, 6.698, 8.387], [8.772, 8.165, 7.15], [3.753, 8.69, 8.828], [3.009, 10.186, 9.246], [9.89, 0.076, 7.574], [1.309, 2.818, 9.88], [0.732, 5.001, 14.013], [0.75, 8.021, 7.59], [9.684, 7.65, 11.26], [0.614, 10.414, 11.096], [2.434, 0.303, 7.886], [7.24, 8.779, 10.387], [8.07, 7.732, 11.296], [0.856, 5.813, 15.454], [3.392, 4.082, 9.716], [5.025, 7.752, 8.411], [9.002, 6.321, 5.182], [6.239, 1.741, 10.042], [10.246, 2.674, 7.724], [9.798, 5.21, 13.185], [6.013, 2.256, 8.557], [1.87, 9.738, 10.308], [3.163, 4.462, 6.963], [10.348, 2.377, 9.391], [3.066, 2.784, 11.91], [7.126, 4.01, 11.807], [3.552, 1.296, 5.642], [1.809, 5.321, 6.661], [5.579, 1.529, 12.581], [9.44, 5.14, 6.21], [1.423, 5.681, 8.214], [2.34, 0.419, 6.276], [2.85, 2.641, 10.335], [8.935, 7.883, 5.542], [7.305, 10.165, 7.128], [9.199, 9.259, 14.757], [8.592, 5.523, 14.207], [4.047, 4.688, 8.355], [1.264, 8.144, 6.041], [5.156, 1.198, 7.66], [0.493, 4.634, 5.94], [6.157, 7.949, 9.539], [8.436, 3.164, 11.526], [9.16, 3.245, 10.061], [9.471, 5.82, 7.688], [0.996, 1.225, 5.871], [10.416, 8.448, 5.138], [10.103, 6.5, 12.297], [2.024, 6.709, 5.794], [6.22, 2.295, 5.532], [6.49, 9.203, 6.08], [7.465, 2.416, 7.848], [5.609, 8.139, 6.935], [10.263, 7.156, 9.846], [2.268, 9.375, 5.754], [10.295, 0.86, 10.048], [5.518, 10.246, 5.345], [3.693, 5.248, 23.481], [2.058, 9.889, 18.314], [6.177, 10.496, 21.714], [7.652, 3.497, 23.101], [5.923, 8.783, 17.798], [2.68, 1.99, 18.663], [9.525, 7.56, 17.594], [0.927, 3.494, 21.715], [3.695, 8.746, 23.478], [6.174, 3.498, 21.718], [8.9, 3.505, 21.513], [3.695, 1.746, 23.478], [10.269, 9.113, 11.661], [5.062, 5.248, 22.008], [3.653, 10.499, 21.521], [7.946, 3.037, 17.284], [-0.421, 5.271, 16.34], [0.928, 6.993, 21.717], [1.253, 1.742, 23.528], [8.947, 1.749, 23.467], [7.816, 5.024, 19.3], [-0.186, 5.244, 22.0], [1.371, 10.052, 15.708], [6.507, 8.748, 23.529], [1.252, 5.241, 23.53], [-0.28, 1.693, 19.927], [9.83, 8.742, 19.92], [4.955, 1.739, 19.881], [3.798, 3.416, 19.426], [-0.183, 8.743, 21.998], [3.649, 6.999, 21.523], [4.878, 5.328, 19.916], [4.673, 6.896, 17.777], [-0.288, 5.382, 19.762], [3.55, 10.633, 19.278], [0.741, 7.406, 15.466], [3.44, 6.917, 19.337], [-0.182, 1.743, 21.997], [6.508, 1.746, 23.528], [5.111, 3.688, 17.849], [2.531, 4.943, 19.117], [9.046, 10.591, 19.359], [6.189, 5.522, 18.296], [1.253, 8.745, 23.529], [9.667, 3.738, 12.518], [6.176, 6.996, 21.719], [0.93, 10.494, 21.712], [0.852, 5.222, 18.08], [7.123, 5.672, 16.505], [0.026, 1.815, 14.973], [8.946, 5.249, 23.474], [9.035, 3.314, 19.233], [8.948, 8.745, 23.469], [7.653, 6.995, 23.102], [3.648, 3.502, 21.523], [8.9, 6.998, 21.513], [6.506, 5.246, 23.531], [2.398, 3.493, 23.107], [7.654, 10.495, 23.099], [5.065, 1.746, 22.007], [8.903, 10.497, 21.513], [2.4, 10.493, 23.104], [4.443, 8.726, 19.751], [7.808, 4.121, 15.617], [1.694, 7.242, 18.37], [8.849, 6.995, 19.402], [2.399, 6.993, 23.107], [5.066, 8.747, 22.006], [0.748, 8.787, 17.214], [6.07, 3.608, 14.884], [7.325, 10.111, 18.408], [0.091, 10.49, 14.291], [6.685, 8.378, 16.131], [6.963, 7.385, 18.936], [8.137, 1.576, 11.843], [-0.403, 10.455, 17.665], [4.724, 5.834, 11.814], [1.788, 2.9, 13.689], [1.175, 1.503, 17.019], [3.629, 6.248, 11.744], [4.451, 10.017, 14.117], [3.922, 3.986, 15.85], [6.583, 9.935, 11.282], [4.9, 10.672, 14.966], [4.82, 10.539, 17.761], [6.36, 1.611, 18.092], [3.49, 4.271, 13.904], [2.127, 5.249, 16.309], [0.207, 3.338, 18.018], [7.771, 1.822, 19.574], [5.202, 3.563, 12.772], [2.566, 6.683, 11.652], [8.503, 7.479, 15.629]]}, "notes_on_the_results": {"known_limit": "Where our DFT code holds a lanthanide's 4f shell in the core, it uses pslibrary's PAW files with an added f projector. That projector was set by agreement with VASP, so a repeat in VASP isn't wholly independent. "}, "run_times": ["melt and quench of 2 cells with the learned potential PET-MAD, 64 runs (165 atoms): 2,733 to 6,020 s each on 4 vCPUs (AMD EPYC).", "r²SCAN relaxation in our DFT code, 126 runs (165 atoms): 150 to 1,183 s each on 16 vCPUs (AMD EPYC, Intel Xeon).", "HSE06 single point in our DFT code, 4 runs (165 atoms): 540 to 1,807 s each on 16 vCPUs (AMD EPYC, Intel Xeon)."]}